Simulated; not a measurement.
{"formula": "Mn2Pt9Bi", "space_group": "P4/mmm", "property": "magnetocrystalline anisotropy and orbital moments", "method": {"name": "r²SCAN with spin–orbit coupling, in the projected form, by second variation, summed by tetrahedra", "program": "dft", "known_error": "On 20 ferromagnetic metals in our tests, given their measured structures and orders, it had the measured easy direction for 16 and the anisotropy constant within a factor of two for 10, but another order can reverse its sign. r²SCAN has no unique form for spins that can tilt. On 60 random magnets with small cells, in the DFT code but with smearing, older PAW data and coarser k-meshes, the spin–orbit part in its multicollinear form, which we trust less, differed from the projected form's by a median of 21%, and had the other sign for 6. In the projected form, second variation came within 10% of self-consistent runs for 56 of the 58 of those that had both."}, "notes": ["These values belong to the calculated collinear order, which may well not be the real one, and another order would have others.", "The anisotropy field is 2K/M, the magnetic hardness is √(K/μ₀M²), and the bound on the energy product is for a coercivity as large as that field.", "With so heavy an element, second variation can be a third off a self-consistent result.", "The anisotropy is for 0 K, and includes the dipolar energy. We haven't tested the orbital moments against measurements.", "An element's sites are numbered as they come in the structure.", "The remaining notes are on the crystal's structure and ground state.", "r²SCAN can give a metal moments that are too large, or that the real one lacks, and can choose the wrong order."], "caution": "The crystal's structure or ground state is in some doubt; see the notes after the results.", "structure": {"cell": {"a": 3.966, "c": 12.112}, "sites": [["Mn", "2g", 0, 0, 0.3424], ["Pt", "1c", 0.5, 0.5, 0], ["Pt", "2e", 0, 0.5, 0.5], ["Pt", "2h", 0.5, 0.5, 0.3404], ["Pt", "4i", 0, 0.5, 0.1827], ["Bi", "1a", 0, 0, 0]], "relaxed_in": "r²SCAN", "starting_structure": "a calculated one from the Alexandria database"}, "values": {"anisotropy_constant_MJ_per_m3": 0.29, "anisotropy_energy_meV_per_magnetic_atom": 0.17, "easy_axis": "c", "direction_is_clear_of_the_k_point_error": true, "anisotropy_field_T": 1.2, "magnetic_hardness_parameter": 0.99, "bound_on_the_energy_product_kJ_per_m3": 75, "spin_magnetisation_T": 0.61, "orbital_moments_μB": {"spins along c": {"Mn": 0.02, "Pt1": 0.016, "Pt2": 0.033, "Pt3": 0.029, "Pt4": 0.024, "Bi": -0.006}, "spins along [110]": {"Mn": 0.022, "Pt1": 0.028, "Pt2": 0.031, "Pt3": 0.019, "Pt4": 0.024, "Bi": 0.003}}}, "ground_state": {"method": "r²SCAN", "program": "dft", "energy_above_hull_meV_per_atom": 46, "magnetic_order": "ferromagnetic", "kind_of_order_is_decided_in_this_method": false}, "notes_on_the_results": {"notes": ["Spin–orbit coupling is added to the collinear state by second variation. In r²SCAN the spin moments within atomic spheres are Mn 4.15, Pt1 0.09, Pt2 0.28, Pt3 0.23, Pt4 0.15 μB.", "The easy axis is c. Spins at right angles to it, along [110], cost 0.175 meV per magnetic atom more, so K = 0.294 MJ/m³, to within about 0.104 from the k-points and how they are summed. Within the plane, [110] is easier than a by 0.100 meV per magnetic atom.", "In meV per magnetic atom, the energy along [110] less that along c is made of +0.252 from spin–orbit coupling in second variation with smearing, −0.038 from removing the smearing and −0.039 from the dipolar fields between the atoms (without a sample's shape). Half the change in each element's spin–orbit energy is Mn −0.021, Pt +0.095, Bi +0.066. That splits what two elements cause together equally between them, and would add up to the first part if second order were exact. Here the shares add up to +0.140, which is far from it, so they are at best a rough guide to which element causes the anisotropy.", "Orbital moments are means over a site's atoms, projected on orthogonalised (Löwdin) atomic orbitals, in second variation, and positive where parallel to the atom's spin.", "The dipolar part is summed over the spin density of the run without spin–orbit coupling. It leaves out each atom's field on itself, taking an atom to be all the points that lie nearest to it.", "In its projected form, r²SCAN sees the spin density only along the direction that is being tested, so a tilt of the spins away from that direction has no exchange field.", "The finest k-mesh has 5,400 points. The directions' energies are summed on it by tetrahedra, which have no smearing but converge more slowly with the k-mesh. The density, the spin and orbital moments and the elements' shares have a Gaussian smearing of 0.1 eV. The PAW data and the cutoff, of 627 eV, are the defaults of the DFT code.", "The remaining notes are on the crystal's structure and ground state.", "The magnetic order is undecided, since the lowest states are too close to rank with confidence."]}, "run_times": {"this_property": ["r²SCAN single point (12 atoms, 200 k-points, spin-polarised): 25 s on 8 vCPUs (Intel Xeon).", "NumPy and SciPy, dipolar sum over the spin density: 7 s on 8 vCPUs (Intel Xeon).", "r²SCAN single point with force-theorem magnetic anisotropy, continued from the converged state, 2 runs (12 atoms, 200 k-points, spin-polarised): 3.5 min (1,600-point k-mesh for the non-self-consistent bands) and 7.9 min (5,400-point k-mesh for the non-self-consistent bands) on 8 vCPUs (Intel Xeon).", "Together these used 96 vCPU-minutes."]}}